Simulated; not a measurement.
{"formula": "RbCrTeO6", "space_group": "P312", "property": "relaxed structure and formation energy", "method": {"name": "r²SCAN", "program": "dft", "known_error": "On oxides and halides in our tests, it missed measured formation enthalpies by 0.07 eV per atom and volumes by 1% on average. Its competing phases and elements may have used any of our builds. Put on one zero, their energies agreed within 0.13 meV per atom in nine of ten, but about one magnetic run in fifty ended in another state."}, "notes": ["A learned potential took the relaxation's first steps, and DFT finished it. No distortion of lower symmetry was looked for, except any that an order of spins or orbitals brings, so the crystal may be unstable against one.", "The values with spin–orbit coupling rest on a further run, with no atom moved and the spins started along c. All the others leave it out.", "The hull is built from a list of measured and predicted phases of these elements, in the same method. Most of those were relaxed by a learned potential and then loosely by DFT, which in a few left the potential's cell as it was.", "In our tests the cohesive energies of 22 transition metals missed by 0.4 eV per atom on average, and a compound carries its elements' errors in proportion.", "Our list of phases has no other structure of this formula, so none was compared.", "Its gap is called direct or indirect in the zone of the magnetic cell, which is twice as large as the crystal's primitive cell and folds its bands.", "r²SCAN can choose the wrong magnetic order, or give one to a crystal that really has none."], "caution": "Some of these results are doubtful; see the notes after them.", "values": {"formation_energy_eV_per_atom": -1.554, "energy_above_hull_meV_per_atom": 99, "cohesive_energy_eV_per_atom": 4.17, "band_gap_eV": 0.93, "gap_is_direct": false, "least_direct_gap_eV": 0.98, "density_g_per_cm3": 4.22, "volume_Å3_per_atom": 15.78, "magnetic_order": "antiferromagnetic", "kind_of_order_is_decided_in_this_method": true, "net_moment_μB_per_formula_unit": 0.0, "formation_energy_with_spin_orbit_eV_per_atom": -1.547, "band_gap_with_spin_orbit_eV": 0.92, "dimensions_of_bonding": 3, "is_polar": false, "nearest_neighbours_Å": {"Cr–O": 1.86, "Te–O": 1.93, "Rb–O": 2.91}, "neighbours": {"Rb": "6 O at 2.91 Å [RbO₆ octahedron, angles 76 to 105°; 6 more O at 3.67 Å]", "Cr": "6 O at 1.86 Å [CrO₆ octahedron, angles 80 to 105°]", "Te": "6 O at 1.93 Å [TeO₆ octahedron, angles 76 to 104°]", "O": "1 Cr at 1.86 Å, 1 Te at 1.93 Å (Cr–O–Te 102°) and 1 Rb at 2.91 Å"}, "lowest_mixture_of_other_formulas": [{"formula": "Rb2CrTe3O12", "space_group": "R-3m", "share_of_atoms": 0.667, "formation_energy_eV_per_atom": -1.481, "structure_is_by_analogy": true}, {"formula": "RbCr3O8", "space_group": "C2/m", "share_of_atoms": 0.222, "formation_energy_eV_per_atom": -2.067, "structure_is_from": "the Materials Project"}, {"formula": "Rb2Cr2O7", "space_group": "C2/c", "share_of_atoms": 0.102, "formation_energy_eV_per_atom": -2.033, "structure_is_from": "the Materials Project"}, {"formula": "O2", "space_group": "C2/m", "share_of_atoms": 0.009, "formation_energy_eV_per_atom": -0.028, "structure_is_from": "the Materials Project"}], "energy_above_that_mixture_meV_per_atom": 99}, "structure": {"cell": {"a": 5.106, "c": 6.29}, "sites": [["Rb", "1a", 0, 0, 0], ["Cr", "1d", "1/3", "2/3", 0.5], ["Te", "1f", "2/3", "1/3", 0.5], ["O", "6l", 0.01, 0.4086, 0.6734]], "relaxed_in": "r²SCAN", "before_relaxation": {"source": "a calculated one from the Alexandria database", "space_group": "P312", "cell": {"a": 5.185, "c": 6.38}, "sites": [["Rb", "1a", 0, 0, 0], ["Cr", "1d", "1/3", "2/3", 0.5], ["Te", "1f", "2/3", "1/3", 0.5], ["O", "6l", 0.009, 0.4075, 0.6739]]}}, "notes_on_the_results": {"notes": ["Through its 6 O, Cr shares edges with 3 Te. Through its 6 O, Te shares edges with 3 Cr. That count leaves out Rb.", "The formation energy is relative to bcc Rb, antiferromagnetic bcc Cr, trigonal Te and O₂ molecules.", "Without a U, the gap in r²SCAN of a compound with moments on an open d shell can be several times too narrow."]}, "run_times": {"relaxation_and_ground_state": ["The learned potential PET-OMat, first guess at the structure, which DFT may not use (9 atoms): 7 s on 4 vCPUs (AMD EPYC).", "r²SCAN single point, 8 runs: from 7 s (9 atoms, 81 k-points, light settings) to 35 s (9 atoms, 384 k-points, spin-polarised) on 4 vCPUs (Intel Xeon), summing to 2.2 min.", "r²SCAN single point, 3 runs (18 atoms, spin-polarised): from 5 s (72 k-points, light settings) to 27 s (192 k-points) on 16 vCPUs, summing to 41 s.", "r²SCAN relaxation (9 atoms, 150 k-points, spin-polarised, 7 steps): 9 s on 16 vCPUs (Intel Xeon).", "r²SCAN single point with band energies, 3 runs (18 atoms, spin-polarised): from 5 s (45 k-points, bands at 12 k-points) to 74 s (192 k-points, bands at 46 k-points) on 16 vCPUs, summing to 2.1 min.", "r²SCAN+SOC single point with band energies (18 atoms, 45 k-points, bands at 12 k-points): 12 s on 16 vCPUs (AMD EPYC).", "Together these used 60 vCPU-minutes."]}}